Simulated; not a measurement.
{"series": "Exchange of hydroxide, oxide or water for HF, to give Si(IV) with 1 × fluoride, at a net charge of q", "what_changes": "the net charge q, by protons", "about": "These values are gathered from the members' own records, and the series may have further members that aren't given here. A pair of members is compared in the methods that have both. The methods disagree on it if two put it in opposite orders, each by more than any stated margin, and it's otherwise too close to tell if one is within that margin. Signs are counted likewise. A percentage is null where the mean size is within the margin. Agreement between methods doesn't show that they're right.", "quantities": [{"quantity": "log₁₀ K of exchange, with 12 outer waters", "methods_and_checks": ["Single points in def2-TZVPD and SMD water, with any CCSD(T) in a local approximation (DLPNO) and near its basis limit, on B3LYP-D4's structures and vibrations of the lowest forms that a learned potential proposed, at 25 °C. Any CCSD(T) has ωB97M-V's outer waters. All methods share their arrangements, which scatter by about 6 kJ/mol a solute, so small differences between members may be chance. We found too few measured constants of this sort to check it. As a rough guide, this is the check of our binding constants. Against 553 binding constants that were measured, or follow from measured constants, ωB97M-V's values with 12 outer waters were 2.5 powers of ten off on average (50% of their mean size), with a mean error of +1.8."], "members": [{"member": "q = 0", "note": "[Si(OH)₄] + HF ⇌ [SiF(OH)₃] + H₂O.", "ωB97M-V": 2.5, "PBE0-D3(BJ)": 1.9, "r²SCAN-D4": 1.5, "CCSD(T)": 2.7}, {"member": "q = −1", "note": "[SiO(OH)₃]⁻ + HF ⇌ [SiF(OH)₄]⁻.", "ωB97M-V": 3.7, "PBE0-D3(BJ)": -0.1, "r²SCAN-D4": 0.9, "CCSD(T)": 3.2}, {"member": "q = −2", "note": "[SiO₂(OH)₂]²⁻ + HF ⇌ [SiO₂F(OH)]²⁻ + H₂O.", "ωB97M-V": 5.2, "PBE0-D3(BJ)": 4.6, "r²SCAN-D4": 3.6, "CCSD(T)": 4.9}], "agreement": {"margin": 0.5, "all methods": {"on_each_member's_sign": {"agree": 2, "disagree": 0, "too_close_to_tell": 1}, "on_each_pair's_order": {"agree": 2, "disagree": 1}}, "PBE0-D3(BJ) against ωB97M-V": {"on_each_member's_sign": {"agree": 2, "disagree": 0, "too_close_to_tell": 1}, "on_each_pair's_order": {"agree": 2, "disagree": 1}, "mean_difference": -1.67, "mean_absolute_difference_as_percent_of_the_mean_size": 43.9, "mean_absolute_difference_in_changes_between_members_as_percent_of_their_mean_size": 118.5}, "r²SCAN-D4 against ωB97M-V": {"on_each_member's_sign": {"agree": 3, "disagree": 0}, "on_each_pair's_order": {"agree": 2, "disagree": 1}, "mean_difference": -1.8, "mean_absolute_difference_as_percent_of_the_mean_size": 47.4, "mean_absolute_difference_in_changes_between_members_as_percent_of_their_mean_size": 66.7}, "CCSD(T) against ωB97M-V": {"on_each_member's_sign": {"agree": 3, "disagree": 0}, "on_each_pair's_order": {"agree": 2, "disagree": 0, "too_close_to_tell": 1}, "mean_difference": -0.2, "mean_absolute_difference_as_percent_of_the_mean_size": 8.8, "mean_absolute_difference_in_changes_between_members_as_percent_of_their_mean_size": 25.9}}}, {"quantity": "log₁₀ K of exchange, with no outer waters", "methods_and_checks": ["Single points in def2-TZVPD and SMD water, with any CCSD(T) in a local approximation (DLPNO) and near its basis limit, on B3LYP-D4's structures and vibrations of the lowest forms that a learned potential proposed, at 25 °C. Each species' form was chosen by ωB97M-V, allowing for outer waters, and so needn't be its lowest without them, or in another method. We found too few measured constants of this sort to check it. As a rough guide, this is the check of our binding constants. Against 553 binding constants that were measured, or follow from measured constants, ωB97M-V's values with no outer waters were 9.3 powers of ten off on average (185% of their mean size), with a mean error of +9.3."], "members": [{"member": "q = 0", "note": "[Si(OH)₄] + HF ⇌ [SiF(OH)₃] + H₂O.", "ωB97M-V": 6.5, "PBE0-D3(BJ)": 6.3, "r²SCAN-D4": 6.8, "LC-ωPBE-D3(BJ)": 6.3, "CCSD(T)": 6.7}, {"member": "q = −1", "note": "[SiO(OH)₃]⁻ + HF ⇌ [SiF(OH)₄]⁻.", "ωB97M-V": 9.5, "PBE0-D3(BJ)": 8.8, "r²SCAN-D4": 10.1, "LC-ωPBE-D3(BJ)": 9.3, "CCSD(T)": 9.0}, {"member": "q = −2", "note": "[SiO₂(OH)₂]²⁻ + HF ⇌ [SiO₂F(OH)]²⁻ + H₂O.", "ωB97M-V": 10.4, "PBE0-D3(BJ)": 10.2, "r²SCAN-D4": 10.7, "LC-ωPBE-D3(BJ)": 10.4, "CCSD(T)": 10.2}], "agreement": {"margin": 0.5, "all methods": {"on_each_member's_sign": {"agree": 3, "disagree": 0}, "on_each_pair's_order": {"agree": 3, "disagree": 0}}, "PBE0-D3(BJ) against ωB97M-V": {"on_each_member's_sign": {"agree": 3, "disagree": 0}, "on_each_pair's_order": {"agree": 3, "disagree": 0}, "mean_difference": -0.367, "mean_absolute_difference_as_percent_of_the_mean_size": 4.2, "mean_absolute_difference_in_changes_between_members_as_percent_of_their_mean_size": 12.8}, "r²SCAN-D4 against ωB97M-V": {"on_each_member's_sign": {"agree": 3, "disagree": 0}, "on_each_pair's_order": {"agree": 3, "disagree": 0}, "mean_difference": 0.4, "mean_absolute_difference_as_percent_of_the_mean_size": 4.5, "mean_absolute_difference_in_changes_between_members_as_percent_of_their_mean_size": 7.7}, "LC-ωPBE-D3(BJ) against ωB97M-V": {"on_each_member's_sign": {"agree": 3, "disagree": 0}, "on_each_pair's_order": {"agree": 3, "disagree": 0}, "mean_difference": -0.133, "mean_absolute_difference_as_percent_of_the_mean_size": 1.5, "mean_absolute_difference_in_changes_between_members_as_percent_of_their_mean_size": 5.1}, "CCSD(T) against ωB97M-V": {"on_each_member's_sign": {"agree": 3, "disagree": 0}, "on_each_pair's_order": {"agree": 3, "disagree": 0}, "mean_difference": -0.167, "mean_absolute_difference_as_percent_of_the_mean_size": 3.4, "mean_absolute_difference_in_changes_between_members_as_percent_of_their_mean_size": 17.9}}}, {"quantity": "the product's shortest bond from the centre to that ligand, in Å", "methods_and_checks": ["B3LYP-D4 in C-PCM water, with no outer waters. Each species' form was chosen by ωB97M-V, allowing for outer waters, and so needn't be its lowest without them, or in another method."], "members": [{"member": "q = 0", "note": "In [SiF(OH)₃].", "B3LYP-D4": 1.612}, {"member": "q = −1", "note": "In [SiF(OH)₄]⁻.", "B3LYP-D4": 1.763}, {"member": "q = −2", "note": "In [SiO₂F(OH)]²⁻.", "B3LYP-D4": 1.686}]}]}